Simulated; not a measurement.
{"formula": "YPd4Al3", "space_group": "R-3m", "property": "Bader charges", "method": {"name": "r²SCAN, with Bader's analysis of the density", "program": "our DFT code", "known_error": "In our tests on over 100 crystals, our DFT code's and VASP's mean charges of an element differed by 0.01 e in the median, and by about 0.3 e at most, in perchlorates, where our DFT code's match a calculation with all the electrons."}, "notes": ["Sites are numbered by element in the order of the structure's list, and are given only where an element's atoms differ by 0.05 e or more.", "A Bader charge is not an oxidation state: in a salt it's usually smaller, and in an alloy it also counts how the atoms share the space.", "Our own script averages the atoms' charges, and gives any maximum of the density on a bond between two like atoms of a non-metal or metalloid to those atoms.", "Electrons between the atoms, as in an electride, count as an atom's unless the density has a maximum there."], "structure": {"cell": {"a": 4.285, "c": 25.168}, "sites": [["Y", "3a", 0, 0, 0], ["Pd", "6c", 0, 0, 0.1338], ["Pd", "6c", 0, 0, 0.4024], ["Al", "3b", 0, 0, 0.5], ["Al", "6c", 0, 0, 0.2413]], "relaxed_in": "r²SCAN", "starting_structure": "a calculated one from the Alexandria database"}, "values": {"mean_charges_e": {"Y": 1.8, "Pd": -1.76, "Al": 1.75}, "charges_of_unlike_sites_e": {"Pd1": -1.44, "Pd2": -2.09, "Al1": 1.94, "Al2": 1.66}, "mean_basin_volumes_Å3": {"Y": 15.6, "Pd": 23.9, "Al": 7.4}}, "ground_state": {"method": "r²SCAN", "program": "our DFT code", "energy_above_hull_meV_per_atom": 47, "magnetic_order": "none"}, "run_times": {"this_property": ["Our DFT code, r²SCAN single point with Bader charges (8 atoms, 722 k-points): 33 s on 4 vCPUs (Intel Xeon)."]}}